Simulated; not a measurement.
{"molecule": "SeMe(NiPr2)", "what": "The cross section and rate for the ionisation of (diisopropylamido)(methyl)selenium by electrons, with its polarisability, in the gas", "formula": "C7H17NSe", "ligands": {"Me": "methyl", "NiPr2": "diisopropylamido"}, "about": "Each species is calculated as one molecule in vacuum, in its lowest form found. Molecules are chosen to fill series, and some have never been made.", "series": ["The ions of MMe(NiPr2), in the gas", "The ions of Se(NiPr2)X, in the gas", "The ions of SeMeX, in the gas"], "method": {"structure": "The lowest form found of the neutral, a singlet, from starts that the learned potential OrbMol-v2 proposed. It was relaxed in ωB97X-D3(BJ), in PySCF.", "cross_section": "The binary-encounter-Bethe (BEB) model of Kim and Rudd (Phys. Rev. A 50, 3954), a formula with no fitted constant, on the binding and kinetic energies of Hartree–Fock orbitals from PySCF 2.15.1. Those are in def2-TZVP. The level with the largest share (96%) of the orbital that ωB97X-D3(BJ)'s ion lacks is moved to ωB97M-V's vertical ionisation energy, as is any that lies above that, and the others keep Hartree–Fock's energies, which are often too deep. The rates depend strongly on those levels, so they're rougher than the peak. It's the total over all the ions that a collision gives, but leaves out excitation followed by autoionisation. Orbitals of like energies are listed together. Atoms beyond Ne have that basis uncontracted, and SBKJC core potentials, after Huo and Kim (Chem. Phys. Lett. 319, 576). Ionisation from those cores is left out.", "on_G₀W₀'s_levels": "The same sum, on ωB97X-D3(BJ)'s orbitals in that basis, with their binding energies from PySCF's G₀W₀ (density-fitted, by analytic continuation), and with no level moved. Each estimates a band of the photoelectron spectrum, without spin–orbit coupling, though beyond about 20 eV a real band often breaks up into satellites. Levels that DFT puts deeper than 40 eV only keep DFT's energies, and are marked so. A level's make-up is Löwdin's, in the free atoms' orbitals.", "dipole_and_polarisability": "ωB97M-V without its VV10 term, in PySCF, with all electrons in x2c-TZVPPall and diffuse functions. The polarisability is the electronic part alone, from the dipole in small static fields."}, "checks_against_measurements": ["On 13 measured peak cross sections of main-group molecules (etchants, CO2 and halides of Si, Ga, Ge and Sn), BEB on Hartree–Fock's levels is off by a mean of 1.54 Å² (20.6%), and it misses the limits that were set beforehand (20% in values, 50% in their differences, and 85% of those with the right sign). Its mean signed error is -9.8%, and its largest is 3.71 Å². Its differences between related molecules are 38% off, and 10 of the 11 that are clearly not zero have the right sign. On those 13, BEB on G₀W₀'s levels is off by 22.7%, and misses the limits too. On 7 more (alcohols, oxides of nitrogen and C2H2), which are too few to judge, the two are off by 12.5% and 20.6%, or 16.1% and 19.5% with a rough value for SiMe4.", "The rates, and the cross sections away from the peak, aren't checked.", "On 240 measured photoelectron bands up to 20 eV, of 50 small closed-shell molecules with no metal (matched in order), G₀W₀ is off by a mean of 0.24 eV (1.6%) and at most 1.0 eV, which passes the limit of 3% that was set beforehand. On 58 measured first bands of closed shells, many with heavy atoms, G₀W₀ is off by a mean of 0.15 eV (1.3%) and at most 0.5 eV, which passes the limit of 3% that was set beforehand. Radicals' aren't checked.", "On 16 measured polarisabilities (of hydrides, halides, three metallocenes and OsO4), ωB97M-V is off by a mean of 0.31 Å³ (3.6%), which passes the limit of 6% that was set beforehand, as do its trends. It had no case like this one, so this counts as unchecked."], "vertical_ionisation_energy_eV": {"ωB97M-V": 7.81, "PBE0-D3(BJ)": 7.63, "r²SCAN-D4": 7.54, "B2GP-PLYP-D3(BJ)": 7.78, "CCSD(T)": 7.87}, "Hartree–Fock_orbitals_[binding_eV,kinetic_eV,electrons]": [[8.6, 19.4, 2], [9.2, 43.1, 2, "moved to the ionisation energy"], [11.9, 31.3, 2], [12.4, 34.6, 2], [12.6, 28.9, 2], [12.8, 33.5, 2], [13.5, 34.3, 2], [13.7, 30.4, 2], [14.3, 28.6, 4], [14.5, 26.5, 2], [14.8, 29.6, 2], [15.4, 26.6, 4], [15.6, 26.5, 2], [16.0, 26.9, 2], [16.3, 28.3, 2], [17.1, 27.0, 2], [17.8, 26.7, 2], [19.8, 30.6, 2], [21.7, 37.7, 2], [23.1, 27.2, 2], [25.2, 34.9, 4], [26.3, 35.9, 2], [27.6, 29.3, 2], [28.8, 36.0, 2], [33.0, 42.3, 2], [305.5, 435.9, 14], [423.2, 601.9, 2]], "BEB_cross_section_Å²": {"8 eV": 0.0352, "10 eV": 0.78, "12 eV": 1.65, "15 eV": 3.8, "20 eV": 9.29, "30 eV": 17.4, "50 eV": 24.0, "70 eV": 25.3, "100 eV": 24.5, "200 eV": 19.2, "500 eV": 11.2, "1000 eV": 6.73}, "its_peak": {"eV": 72, "Å²": 25.3}, "BEB_rate_coefficient_for_Maxwellian_electrons_m³_per_s": {"kT = 2 eV": {"value": 9.6e-16, "with_the_methods'_highest_and_lowest_ionisation_energies": [9.4e-16, 1e-15]}, "kT = 3 eV": {"value": 6.2e-15, "with_the_methods'_highest_and_lowest_ionisation_energies": [6.1e-15, 6.5e-15]}, "kT = 5 eV": {"value": 3.6e-14, "with_the_methods'_highest_and_lowest_ionisation_energies": [3.6e-14, 3.7e-14]}, "kT = 10 eV": {"value": 1.8e-13, "with_the_methods'_highest_and_lowest_ionisation_energies": [1.8e-13, 1.8e-13]}}, "on_G₀W₀'s_levels": {"G₀W₀_levels_[binding_eV,kinetic_eV,electrons,make-up]": [[8.1, 45.2, 2, "61% N 2p"], [8.2, 20.8, 2, "87% Se 4p"], [11.2, 31.4, 2, "30% C 2p, 28% Se 4p"], [11.6, 35.0, 2, "61% C 2p, 34% H 1s"], [11.9, 28.7, 2, "46% C 2p, 24% Se 4p"], [12.0, 34.2, 2, "68% C 2p, 29% H 1s"], [12.6, 35.1, 2, "51% C 2p, 31% H 1s"], [12.7, 30.7, 2, "56% C 2p, 32% H 1s"], [13.5, 28.5, 6, "56% C 2p, 34% H 1s"], [13.8, 30.5, 2, "72% C 2p, 26% H 1s"], [14.4, 27.3, 6, "57% C 2p, 32% H 1s"], [14.9, 27.8, 4, "61% C 2p, 24% H 1s"], [15.7, 28.0, 2, "64% C 2p, 22% H 1s"], [16.3, 27.0, 2, "59% C 2p, 20% H 1s"], [17.8, 31.2, 2, "36% C 2p, 22% H 1s"], [19.3, 38.9, 2, "32% C 2s, 28% H 1s"], [20.4, 29.1, 2, "24% C 2s, 23% H 1s"], [22.2, 35.7, 4, "48% C 2s, 33% H 1s"], [23.0, 38.1, 2, "41% C 2s, 27% H 1s"], [23.9, 27.3, 2, "37% C 2s, 27% Se 4s"], [25.0, 36.8, 2, "60% C 2s, 20% H 1s"], [27.9, 42.1, 2, "39% N 2s, 28% C 2s"], [279.6, 435.5, 14, "99% C 1s", "DFT's"], [392.1, 601.4, 2, "100% N 1s", "DFT's"]], "BEB_cross_section_Å²": {"10 eV": 0.826, "12 eV": 1.81, "15 eV": 4.78, "20 eV": 11.2, "30 eV": 20.3, "50 eV": 27.2, "70 eV": 28.4, "100 eV": 27.2, "200 eV": 21.1, "500 eV": 12.2, "1000 eV": 7.33}, "its_peak": {"eV": 70, "Å²": 28.4}, "BEB_rate_coefficient_for_Maxwellian_electrons_m³_per_s": {"kT = 2 eV": 1.1e-15, "kT = 3 eV": 7.3e-15, "kT = 5 eV": 4.3e-14, "kT = 10 eV": 2.1e-13}, "agreement": "Its first level, at 8.10 eV, is 4% above ωB97M-V's vertical ionisation energy. Its peak is 12% above that on Hartree–Fock's levels, and its rate at kT = 3 eV is 18% above theirs."}, "in_ωB97M-V": {"dipole_moment_D": 0.86, "mean_polarisability_Å³": 18.5}, "atoms_in_ωB97X-D3(BJ)_Å": "Se 0.000 0.000 0.000; C 1.813 -0.045 0.675; H 2.478 0.524 0.014; H 2.161 -1.082 0.762; H 1.795 0.422 1.671; C -1.074 0.802 -3.025; C 0.250 0.061 -2.805; C 1.421 1.042 -2.778; N 0.287 -0.808 -1.618; C -0.190 -2.192 -1.759; C 0.602 -3.121 -0.840; C -1.698 -2.382 -1.553; H -1.030 1.407 -3.945; H -1.275 1.483 -2.182; H -1.922 0.108 -3.117; H 0.405 -0.623 -3.658; H 2.375 0.505 -2.667; H 1.455 1.633 -3.708; H 1.315 1.745 -1.936; H 0.050 -2.468 -2.801; H 1.683 -3.017 -1.021; H 0.400 -2.883 0.217; H 0.316 -4.172 -1.009; H -1.978 -3.438 -1.699; H -1.983 -2.095 -0.529; H -2.286 -1.777 -2.258", "run_times": ["ωB97X-D3(BJ) relaxations of a neutral species, with its vibrations, and its single points in four functionals and with spin–orbit coupling, and its ions at that structure, its Hartree–Fock orbitals and its dipole in small fields, in PySCF (26 atoms): 1,608 s on 8 vCPUs (Intel Xeon).", "ωB97X-D3(BJ) single points of a neutral and its cation, with the neutral's Hartree–Fock orbitals and G0W0 levels, in PySCF (26 atoms): 349 s on 8 vCPUs (AMD EPYC)."]}